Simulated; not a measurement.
{"formula": "C22H16N2O2", "space_group": "P-1", "property": "band gap under pressure", "method": {"name": "r²SCAN+rVV10, from cells of slightly less and more volume with the shape and atoms relaxed, at 0 K", "program": "dft", "known_error": "In our tests of r²SCAN on nine mostly stiff crystals without moments, the gap's dE/d ln V was on average 1.0 eV from the measured one and its dE/dP 7 meV per GPa, though a soft crystal's error per GPa can be many times that."}, "notes": ["Its molecules, chains or layers are only weakly bound to one another, so the modulus, and any slope per GPa, is rough."], "caution": "The crystal's structure or ground state is in some doubt; see the notes after the results.", "structure": {"cell": {"a": 3.825, "b": 6.232, "c": 15.616, "alpha": 94.73, "beta": 91.43, "gamma": 98.74}, "sites": [["C", "2i", 0.0331, 0.413, 0.2883], ["C", "2i", 0.0991, 0.3614, 0.8556], ["C", "2i", 0.1113, 0.7415, 0.2132], ["C", "2i", 0.1814, 0.2431, 0.9316], ["C", "2i", 0.1786, 0.6945, 0.7821], ["C", "2i", 0.1843, 0.6333, 0.2854], ["C", "2i", 0.2409, 0.5835, 0.852], ["C", "2i", 0.2943, 0.3995, 0.4279], ["C", "2i", 0.341, 0.2826, 0.4983], ["C", "2i", 0.4125, 0.7457, 0.3559], ["C", "2i", 0.458, 0.6204, 0.4295], ["H", "2i", 0.044, 0.8499, 0.6399], ["H", "2i", 0.0462, 0.0748, 0.9249], ["H", "2i", 0.1022, 0.3221, 0.9918], ["H", "2i", 0.225, 0.912, 0.2135], ["H", "2i", 0.225, 0.1128, 0.4974], ["H", "2i", 0.2931, 0.8636, 0.7787], ["H", "2i", 0.4098, 0.6675, 0.9051], ["H", "2i", 0.4658, 0.2398, 0.9385], ["O", "2i", 0.44, 0.0623, 0.6457], ["N", "2i", 0.0921, 0.3038, 0.3577]], "relaxed_in": "r²SCAN+rVV10", "starting_structure": "a measured one from the Crystallography Open Database"}, "values": {"gap_slope_with_pressure_meV_per_GPa": -85.0, "gap_slope_with_log_volume_eV": 1.31, "least_direct_gap_slope_with_log_volume_eV": 1.02, "hydrostatic_bulk_modulus_GPa": 15.4}, "ground_state": {"method": "r²SCAN+rVV10", "program": "dft", "energy_above_hull_meV_per_atom": 142, "band_gap_eV": 1.28, "magnetic_order": "none"}, "notes_on_the_results": {"notes": ["With 2% less and more volume (steps of 0.02 in ln V), and the shape and atoms relaxed, the pressure changes by +0.34 and −0.28 GPa, which is a bulk modulus of 15.4 GPa. Each 1% of volume changes a by 0.45%, b by 0.38% and c by 0.24%, and the angles too.", "The r²SCAN+rVV10 gap changes by −27 meV when squeezed and by +25 meV when stretched, so dE/d ln V is 1.31 eV and dE/dP is −85.0 meV per GPa.", "The least direct gap changes by −21 meV when squeezed and by +20 meV when stretched, so its dE/d ln V is 1.02 eV and its dE/dP is −66.2 meV per GPa.", "The remaining notes are on the crystal's structure and ground state.", "In our tests on crystals of molecules, so narrow a gap in r²SCAN+rVV10 was typically 25 to 40% narrower than HSE06's, which may itself be too narrow."]}, "run_times": {"this_property": ["r²SCAN+rVV10 relaxation in a fixed cell, 11 runs (42 atoms, 108 k-points): from 14 s (2 steps) to 59 s (8 steps) on 16 vCPUs, summing to 6.0 min.", "r²SCAN+rVV10 single point with band energies, 3 runs (42 atoms, 30 k-points, bands at 64 k-points): 8 to 10 s each on 16 vCPUs, summing to 28 s.", "Together these used 1.7 vCPU-hours."]}}